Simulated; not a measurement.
{"formula": "RbCuRuCl6", "space_group": "C2", "property": "refractive index and optical absorption", "method": {"name": "r²SCAN+rVV10 by independent particles, moved to HSE06's gap, without excitons, local fields, phonons or spin–orbit coupling", "program": "dft", "known_error": "We have no test on magnets, and in our tests on 54 other crystals with direct gaps over 1.2 eV, it missed the refractive index measured below the gap by 3% on average."}, "notes": ["The onsets share the error of HSE06's gap. In our tests on 44 magnetic insulators of 3d metals, HSE06 missed the measured gap, mostly an edge of absorption, by 0.7 eV on average, and was usually too wide.", "Coordinates of k are in the reciprocal axes of the conventional cell.", "The remaining notes are on the crystal's structure and ground state.", "r²SCAN binds monovalent Cu in halides too weakly against divalent Cu and the metal, by 0.3 to 0.5 eV for each Cu atom in our tests against measurement. So it makes the real CuCl, CuBr and CuI unstable, and halides with less Cu too stable.", "Without a U, the gap in r²SCAN+rVV10 of a compound with moments on an open d shell can be several times too narrow.", "r²SCAN+rVV10 can choose the wrong magnetic order, or give one to a crystal that really has none."], "caution": "Some of these results are doubtful; see the notes after them.", "structure": {"cell": {"a": 6.424, "b": 10.431, "c": 7.266, "beta": 92.86}, "sites": [["Rb", "2a", 0, 0, 0], ["Cu", "2b", 0, 0.3054, 0.5], ["Ru", "2b", 0, 0.6454, 0.5], ["Cl", "4c", 0.1334, 0.4719, 0.6867], ["Cl", "4c", 0.1587, 0.7892, 0.7044], ["Cl", "4c", 0.1926, 0.1524, 0.6647]], "relaxed_in": "r²SCAN+rVV10", "starting_structure": "a calculated one from the Alexandria database"}, "values": {"refractive_index_at_long_wavelengths": 2.08, "electronic_permittivity": 4.36, "refractive_index_at_589_nm": 0.99, "refractive_index_at_589_nm_by_polarisation": {"along b": 0.7, "along a": 0.42, "perpendicular to the ab plane": 1.85}, "birefringence_at_long_wavelengths": 0.433, "birefringence_at_589_nm": 1.427, "abbe_number": null, "onset_of_direct_absorption_at_1_per_μm_eV": 1.8, "onset_above_band_gap_eV": 0.06, "onset_of_direct_absorption_at_10_per_μm_eV": 1.8, "direct_absorption_at_589_nm_per_μm": 24, "efficiency_of_an_ideal_solar_cell_0.5_μm_thick_by_direct_absorption_percent": 19.6}, "ground_state": {"method": "r²SCAN+rVV10", "program": "dft", "energy_above_hull_meV_per_atom": 47, "magnetic_order": "ferromagnetic", "kind_of_order_is_decided_in_this_method": false}, "notes_on_the_results": {"notes": ["Every transition is moved up by 1.29 eV, which makes the least direct gap 1.80 eV, as in HSE06. The band gap in HSE06 is 1.74 eV, and without phonons nothing is absorbed between the two.", "The transition across r²SCAN+rVV10's least direct gap, at a point near k = (0.22, 1, 0.44), is weak: its Kane energy 2|p|²/m is 0.06 eV, as a mean over polarisations. No transition at that point up to 3.0 eV higher has a mean Kane energy of 1 eV. But absorption is strong just above that gap, so the transition across the least direct gap doesn't describe the edge.", "The polarisations' onsets lie close together: their spread, from where one reaches 1 per μm to where all do, is 0.01 eV.", "Up to 9 eV, the mean ε₂, smoothed by 0.1 eV, has 5 peaks, of which the lowest in energy and the most prominent are 7.4 at 1.9 eV, 1.8 at 4.1 eV, 4.3 at 6.2 eV and 2.6 at 7.9 eV.", "Light of 589 nm lies above the direct gap, so the index there is the real part of a complex one, which we haven't tested and which can change fast with the wavelength. The mean index doesn't rise from 656 nm to 486, where it is 2.68 and 1.38, so it has no Abbe number.", "The mean indices, the absorption, its onsets and the efficiency are from n and k averaged over the three principal polarisations, whose permittivities are the eigenvalues of the complex tensor. The electronic permittivity is the mean of those eigenvalues in the static limit, and so needn't be the mean index squared. At 589 nm the three polarisations have indices of 0.42, 0.70 and 1.85, and coefficients 4πk/λ of 25, 46 and 1.0 per μm. Where the polarisations differ much, a real film or powder can be far from their mean, depending on its grains' size and orientation. For the second polarisation, ε₁ is negative, and a flat face would reflect 63% of the light, so the coefficient says how fast light dies away inside the crystal, and not how much of a beam is absorbed. Strong transitions at lower photon energies push at least one polarisation's ε₁ near or below zero there. Local fields and those transitions' lifetimes would move and weaken that resonance, so the values at this wavelength are only rough.", "Sunlight (AM1.5G) offers 21.4 mA/cm² above the band gap of 1.74 eV, of which a film 500 nm thick on a mirror, with no reflection at its front, absorbs 14.9 by direct transitions. With only the radiative loss of a perfect absorber with that gap, a film's efficiency would be 19.6%. That is as uncertain as the absorption near the edge.", "The shift exceeds the gap that it corrects, so the strength of the absorption near the edge is uncertain. Where that absorption is strong, the index is uncertain too, even at long wavelengths. In a magnet one shift for all transitions is crude, and those within an ion's own shell, which colour many such crystals, are missing.", "The remaining notes are on the crystal's structure and ground state.", "The crystal's relaxation began in space group P312 with 9 atoms in the primitive cell, and didn't keep that symmetry.", "The magnetic order is undecided, since an order that lay near or below parallel spins in rougher runs has no final run on this structure.", "The ground state leaves out spin–orbit coupling, which is strong on Ru, and can change or remove the moments, and with them the order and any gap."]}, "run_times": {"this_property": ["HSE06 single point with band energies (9 atoms, 32 k-points, bands at 6 k-points, spin-polarised): 34 s on 16 vCPUs (AMD EPYC).", "r²SCAN+rVV10 single point with independent-particle optics (9 atoms, 180 k-points, 93 bands, k·p interpolation between the k-points, spin-polarised): 77 s on 16 vCPUs (Intel Xeon).", "r²SCAN+rVV10 single point with independent-particle optics (9 atoms, 180 k-points, 1 k-point for the optics, 20 empty bands, spin-polarised): 38 s on 16 vCPUs (Intel Xeon).", "Together these used 40 vCPU-minutes."]}}